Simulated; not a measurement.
{"formula": "La2FeC2", "space_group": "C2/m", "property": "electric field gradients and quadrupole couplings", "method": {"name": "r²SCAN", "program": "dft", "known_error": "In our tests on 74 crystals, none a known magnet or with a U, 83 quadrupole couplings lay typically 10% from the measured ones, but small ones can be far off, and in four salts with nearly degenerate d orbitals Fe's Mössbauer splittings were mostly 1.6 to 3 times too large."}, "notes": ["The gradients are for atoms at rest. Vzz is the tensor's principal value of largest size. A coupling is the size of eQVzz/h, for the isotope's tabulated quadrupole moment Q (Stone, IAEA, INDC(NDS)-0833, 2021). A site's number counts its element's sites in the structure's order.", "The gradients are those of the magnetic state, whose order, uneven filling of the orbitals or slight distortion can give a site a gradient or an asymmetry that the structure's symmetry forbids. Where it makes a site's atoms differ, the largest is given. An NQR line leaves out the hyperfine field of that order, which would split it.", "The remaining notes are on the crystal's structure and ground state.", "r²SCAN puts the magnetic metals Cr, Fe and Co too low in energy beside many of their compounds, so one that has been made can seem unstable, most of all where that element is among its competing phases.", "r²SCAN can give a metal moments that are too large, or that the real one lacks, and can choose the wrong order."], "caution": "Some of these results are doubtful; see the notes after them.", "structure": {"cell": {"a": 11.369, "b": 5.478, "c": 7.026, "beta": 123.56}, "sites": [["La", "4i", 0.0472, 0, 0.2918], ["La", "4i", 0.3105, 0, 0.879], ["Fe", "4i", 0.3716, 0, 0.3692], ["C", "4i", 0.1843, 0, 0.1081], ["C", "4i", 0.4896, 0, 0.6951]], "relaxed_in": "r²SCAN", "starting_structure": "a calculated one from the Alexandria database"}, "values": {"sites": {"La1": {"Vzz_1e21_V_per_m2": -17.1, "asymmetry": 0.39, "Vzz_axis": "along b (towards a neighbouring C)", "isotope": "139La", "quadrupole_coupling_size_MHz": 85.0, "highest_NQR_line_MHz": 17.9}, "La2": {"Vzz_1e21_V_per_m2": 21.9, "asymmetry": 0.72, "Vzz_axis": "at 22° to its shortest bond (to C)", "isotope": "139La", "quadrupole_coupling_size_MHz": 109, "highest_NQR_line_MHz": 22.1}, "Fe": {"Vzz_1e21_V_per_m2": -8.68, "asymmetry": 0.91}, "C1": {"Vzz_1e21_V_per_m2": -1.1, "asymmetry": 0.34}, "C2": {"Vzz_1e21_V_per_m2": -1.45, "asymmetry": 0.89}}}, "ground_state": {"method": "r²SCAN", "program": "dft", "energy_above_hull_meV_per_atom": 64, "magnetic_order": "antiferromagnetic"}, "notes_on_the_results": {"notes": ["At Fe, C1 and C2, a coarser mesh of k-points may change the gradient by up to a quarter, or by 0.04 × 10²¹ V/m² where it is small.", "Where the asymmetry is near 1, Vzz's sign and axis say little."]}, "run_times": {"this_property": ["r²SCAN single point with electric field gradients, 2 runs (20 atoms, spin-polarised): 59 s (240 k-points) and 2.6 min (504 k-points) on 16 vCPUs (Intel Xeon)."]}}